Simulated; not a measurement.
{"what": "The least recoil energy that knocks SiCl off a surface, as in sputtering and in the ion step of plasma atomic layer etching", "surface": "Si(111), with one Cl on each top Si atom", "kick": "It's given to the group SiCl, led by its Si, along the outward normal. All its atoms get the same velocity, whereas a real collision usually hits one. Of a recoil of the Si alone, only 44% would be the motion of the group as a whole, so its threshold could be quite different.", "series": "Other records change the material, its ending, the modifier, its coverage, the kicked atoms or the angle.", "method": "Born–Oppenheimer molecular dynamics in plane-wave PAW DFT, with r²SCAN in VASP, a cutoff of 400 eV and no dipole correction. It has a shifted 2×2 mesh, Gaussian smearing of 0.08 eV, whose free energy it follows, and the PAW files Cl, H and Si.", "search": "The kicked atoms are given one common velocity, and the rest start still, at 0 K. Velocity Verlet moves them on VASP's forces, with no thermostat and a time step that keeps each move under about 0.1 Å. As bonds stretch, the electrons are solved again from spin-polarised starts, and a lower state is taken. A trial near the threshold then goes back to about where that state became the lower. The energy that it still gains is added to the outward motion of the kicked atoms and their ligands. A trial ends once the leading atom has turned back, or has come clear, with whatever it carries, by 2.5 Å more than the covalent radii's sum and at least 4 Å, or by 0.8 Å less once it's over the whole slab and pulled by under 0.2 eV/Å. One that does neither in 1.6 ps or 700 steps, or that nears the slab's next image, counts as not leaving. One that is clear counts as leaving if it has energy to spare. That is its kinetic energy along the normal, less the binding that remains and the numerical drift of the total energy, of which a hot molecule, or one with atoms that weren't kicked, is charged only its rise's share. The binding comes from the slab and the fragment calculated apart, each neutral and as it stands. Kicks are tried until one that takes it off and one that doesn't lie within 6%. That assumes that a stronger kick never does less, which can fail where the atom runs into others or can take them with it. Where that seemed likely, a weaker kick was tried too.", "limits": "This is one site and one direction, and counts only the first flight. What leaves is taken to be neutral, and the electrons stay in their lowest state that was found. Their total spin is free to change, which a real flight may be too quick for, and would then cost more. There are no vibrations, which would spread the threshold, and no spin–orbit coupling, which would lower it for a heavy open-shell atom. It isn't the ion energy at which sputtering begins, since an ion passes on only part of its energy, and that has to be turned outwards.", "check_against_measurements": "Three thresholds in r²SCAN were checked against electron-beam damage. A threshold's largest part is the energy to free an atom, which was checked by 24 elements' cohesive energies, without zero-point or spin–orbit terms. In r²SCAN those are a mean of 0.36 eV (6%) off, and the differences between elements 0.51 eV (25%), of which 94% have the right sign. The three thresholds meet the marks that were set beforehand, but those differences miss theirs, of 20%, so a comparison between elemental solids is rough. Si's own cohesive energy is 4.67 eV, 0.2% over its sublimation enthalpy at 298 K (CODATA, 1989). Its bonds to other elements weren't checked.", "slab": "Cl₉H₉Si₅₄, over 115 Å². The slab was cut from the bulk crystal, with 3 bilayers and an H-capped back. The lowest bilayer and its H are held. Its lattice is r²SCAN+rVV10's, from our DFT code. Its free atoms were relaxed in r²SCAN in VASP, to a largest force of 0.03 eV/Å.", "threshold_in_r²SCAN": {"eV": 8.37, "between_eV": [7.995, 8.435], "found": "where the spare energy vanishes, by interpolation", "the_Si_leaves_just_above_it_as": "SiCl", "ratio_to_the_frozen_removal_energy": 1.36}, "the_kicked_atoms": {"about": "In r²SCAN, before the kick. Bonds are judged by distance, up to 1.25 times the covalent radii's sum, but none is counted between a compound's cations, and only one for an H on a non-metal. Bader's charges scatter by about 0.1 e between like atoms, and divide a bond between the host's own atoms unreliably.", "kicked_mass_Da": 63.5, "depth_of_the_Si_under_the_highest_atom_Å": 2.06, "bonds_to_the_rest_Å": {"Si–Si": [2.35, 2.35, 2.35]}, "bonds_within_the_group_Å": {"Si–Cl": [2.06]}, "Bader_charges_e": {"the_kicked_Si": 0.76, "the_whole_group": 0.04, "mean_of_the_atoms_that_hold_it": {"Si": 0.01}}, "the_slab's_gap_on_these_k_points_eV": 1.36}, "frozen_removal_energy": {"about": "The energy to take the kicked atoms far away with every atom frozen, theirs and the slab's, as single points on the r²SCAN structure. The slab and the free atoms are each neutral, and each the lowest that a few starting spins led to. The other methods start from r²SCAN's electronic states, and only rVV10 has long-range dispersion. Nothing relaxes, so it's more than a desorption energy.", "eV": {"r²SCAN": 6.14, "r²SCAN+rVV10": 6.44, "PBEsol": 5.94, "RPBE": 5.08, "HSE06": 6.22}, "the_methods": "agree that it costs energy", "spread_eV": 1.36, "spread_%_of_r²SCAN's": 22.2, "moments_in_r²SCAN_μB": {"free SiCl": 1, "the slab that is left": 0.0}, "note": "A level of the slab's is partly filled, by the smearing or at only some k-points, so its moment isn't an isolated vacancy's."}, "trials_in_r²SCAN": [{"kick_eV": 7.995, "outcome": "SiCl comes clear, but would fall back", "after_fs": 239, "steps_calculated": 72, "highest_rise_of_the_group's_centre_Å": 3.63, "kinetic_energy_along_the_normal_eV": 0.05, "binding_that_remains_eV": 0.29, "spare_eV": -0.31, "gained_by_changes_of_spin_state_eV": 0.03, "drift_of_the_total_energy_%_of_the_kick": 1.6}, {"kick_eV": 8.435, "outcome": "SiCl leaves", "after_fs": 173, "steps_calculated": 59, "highest_rise_of_the_group's_centre_Å": 3.93, "kinetic_energy_along_the_normal_eV": 0.48, "binding_that_remains_eV": 0.33, "spare_eV": 0.06, "gained_by_changes_of_spin_state_eV": 0.01, "drift_of_the_total_energy_%_of_the_kick": 1.6}, {"kick_eV": 8.899, "outcome": "SiCl leaves", "after_fs": 148, "steps_calculated": 55, "highest_rise_of_the_group's_centre_Å": 3.98, "kinetic_energy_along_the_normal_eV": 0.94, "binding_that_remains_eV": 0.25, "spare_eV": 0.63, "gained_by_changes_of_spin_state_eV": 0.04, "drift_of_the_total_energy_%_of_the_kick": 0.9}], "the_slowest_flight_that_left": {"about": "In r²SCAN, after the kick of 8.435 eV. The rise, the kinetic energy and the pull are along the normal, for the centre of mass of the kicked atoms with any ligands that hung on them, less any that have broken away. Their moment is that within the PAW spheres, which hold only part of it.", "columns": ["fs", "rise_Å", "kinetic_energy_eV", "the_cell's_potential_energy_eV", "pull_back_eV_per_Å", "moment_μB"], "rows": [[10.17, 0.51, 7.57, 0.83, 3.18, 0.0], [21.46, 1.01, 5.55, 2.55, 4.51, 0.0], [36.68, 1.56, 3.15, 4.57, 3.79, 0.0], [53.64, 2.02, 1.92, 5.83, 1.86, 0.15], [78.43, 2.55, 1.18, 6.3, 1.09, 0.1], [106.38, 3.03, 0.82, 7.07, 0.56, 0.12], [140.08, 3.52, 0.59, 6.8, 0.35, 0.24]], "hardest_pull_eV_per_Å": 4.55, "at_a_rise_of_Å": 1.09, "as_SiCl_comes_clear": {"angle_from_the_normal_deg": 3, "kinetic_energy_of_its_sideways_motion_eV": 0.0, "kinetic_energy_of_its_rotation_and_vibration_eV": 0.13, "kinetic_energy_of_the_slab_eV": 1.09, "largest_move_of_an_atom_of_the_slab_Å": 0.15}}, "tests_of_the_method": {"The frozen removal energy in r²SCAN on a Γ-centred 3×3 mesh": {"eV": 6.14, "difference_eV": 0.0, "difference_%": 0.0}}, "structure": {"about": "In Å, with atoms counted from 0.", "cell": [[11.531, 0.0, 0.0], [-5.766, 9.986, 0.0], [0.0, 0.0, 24.6]], "symbols": ["Si", "Si", "Si", "Si", "Si", "Si", "Si", "Si", "Si", "Si", "Si", "Si", "Si", "Si", "Si", "Si", "Si", "Si", "Si", "Si", "Si", "Si", "Si", "Si", "Si", "Si", "Si", "Si", "Si", "Si", "Si", "Si", "Si", "Si", "Si", "Si", "Si", "Si", "Si", "Si", "Si", "Si", "Si", "Si", "Si", "Si", "Si", "Si", "Si", "Si", "Si", "Si", "Si", "Si", "H", "H", "H", "H", "H", "H", "H", "H", "H", "Cl", "Cl", "Cl", "Cl", "Cl", "Cl", "Cl", "Cl", "Cl"], "positions": [[1.922, 7.767, 3.495], [5.766, 1.11, 3.495], [3.844, 4.438, 3.495], [5.766, 7.767, 3.495], [9.609, 1.11, 3.495], [7.687, 4.438, 3.495], [-1.922, 7.767, 3.495], [1.922, 1.11, 3.495], [0.0, 4.438, 3.495], [0.0, 6.658, 4.28], [3.844, 0.0, 4.28], [1.922, 3.329, 4.28], [3.844, 6.658, 4.28], [7.687, 0.0, 4.28], [5.766, 3.329, 4.28], [-3.844, 6.658, 4.28], [0.0, 0.0, 4.28], [-1.922, 3.329, 4.28], [3.844, 6.658, 6.628], [7.688, 0.0, 6.628], [5.766, 3.329, 6.628], [-3.843, 6.658, 6.628], [0.0, 0.0, 6.628], [-1.922, 3.329, 6.628], [0.0, 6.658, 6.628], [3.844, 0.0, 6.628], [1.922, 3.329, 6.628], [1.923, 5.548, 7.415], [0.001, 8.876, 7.415], [3.844, 2.219, 7.415], [5.766, 5.548, 7.415], [3.844, 8.876, 7.415], [7.688, 2.219, 7.415], [-1.921, 5.548, 7.415], [-3.843, 8.876, 7.415], [0.001, 2.219, 7.415], [5.766, 5.548, 9.77], [3.844, 8.877, 9.77], [7.688, 2.22, 9.77], [-1.921, 5.548, 9.77], [-3.843, 8.877, 9.77], [0.001, 2.22, 9.77], [1.922, 5.548, 9.77], [0.0, 8.877, 9.77], [3.844, 2.219, 9.77], [3.845, 4.438, 10.541], [1.923, 7.767, 10.541], [5.767, 1.11, 10.541], [7.688, 4.438, 10.541], [5.766, 7.767, 10.541], [9.61, 1.11, 10.541], [0.001, 4.438, 10.54], [-1.921, 7.767, 10.541], [1.923, 1.11, 10.541], [1.922, 7.767, 2.0], [5.765, 1.11, 2.0], [3.843, 4.438, 2.0], [5.765, 7.767, 2.0], [9.609, 1.11, 2.0], [7.687, 4.438, 2.0], [-1.922, 7.767, 2.0], [1.922, 1.11, 2.0], [0.0, 4.438, 2.0], [3.846, 4.438, 12.603], [1.924, 7.768, 12.602], [5.767, 1.11, 12.602], [7.689, 4.438, 12.603], [5.766, 7.767, 12.603], [9.61, 1.109, 12.602], [0.002, 4.438, 12.602], [-1.92, 7.767, 12.603], [1.924, 1.109, 12.602]], "held_atoms": [0, 1, 2, 3, 4, 5, 6, 7, 8, 9, 10, 11, 12, 13, 14, 15, 16, 17, 54, 55, 56, 57, 58, 59, 60, 61, 62], "kicked_atoms": [45, 63], "direction_of_the_kick": [0, 0, 1], "moves_of_over_0.2_Å_by_the_end_of_the_trial_at_8.435_eV": {"Si 45": [-0.17, 0.1, 4.06], "Cl 63": [-0.01, 0.0, 3.83]}}, "run_times": ["r²SCAN relaxation in VASP (72 atoms): 329 s on 32 vCPUs (AMD EPYC).", "single point in VASP (r²SCAN), 7 runs (70 to 72 atoms): 76 to 575 s each on 32 vCPUs (AMD EPYC, Intel Xeon).", "single points of a free atom or molecule in VASP, in several spin states (r²SCAN), 4 runs (2 atoms): 43 to 79 s each on 16 vCPUs (AMD EPYC, Intel Xeon).", "a leg of a r²SCAN trajectory in VASP, 6 runs (72 atoms): 871 to 4,957 s each on 32 vCPUs (AMD EPYC, Intel Xeon).", "single points in VASP (r²SCAN, r²SCAN+rVV10, PBEsol, RPBE), 2 runs (70 to 72 atoms): 142 to 174 s each on 32 vCPUs (AMD EPYC).", "single points of a free atom or molecule in VASP, in several spin states (r²SCAN, r²SCAN+rVV10, PBEsol, RPBE) (2 atoms): 394 s on 16 vCPUs (AMD EPYC).", "r²SCAN single point in VASP, with Bader's charges by critic2 (72 atoms): 129 s on 32 vCPUs (AMD EPYC).", "single points in VASP (r²SCAN, HSE06), 2 runs (70 to 72 atoms): 853 to 1,057 s each on 32 vCPUs (AMD EPYC).", "single points of a free atom or molecule in VASP, in several spin states (r²SCAN, HSE06) (2 atoms): 87 s on 16 vCPUs (AMD EPYC)."]}